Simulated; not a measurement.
{"formula": "BiAsO3", "space_group": "P2_1/c", "property": "phonon spectrum", "method": {"name": "harmonic phonons by finite displacements in r²SCAN", "program": "The DFT code for the forces and phonopy 4.13 for the interpolation, with our own scripts for the force constants and sums", "known_error": "In our tests of r²SCAN on insulators without moments, the highest optical frequency at Γ, without any longitudinal shift, was typically 1.3% from the measured one (91 crystals) and the entropy at 298 K 1.2% (62), with nine in ten within about 6 and 4%, but one soft polar mode was 30% too low."}, "notes": ["The force constants are from frozen waves at 8 distinct wavevectors, on a superlattice that is at least 13 Å across.", "The LO–TO splitting is from Born charges and ε∞ found by perturbation theory with r²SCAN.", "The optical frequencies at Γ are without the shift of the longitudinal modes.", "The sums over the modes are given whether or not the crystal survives to each temperature, and leave out anharmonicity and thermal expansion.", "An instability between the calculated wavevectors could be missed, as could a weak one to a uniform strain.", "The Debye temperature is that of a Debye spectrum with the same mean frequency, and can lie far from the usual one, which rests on the sound waves.", "Wavevectors q are in the reciprocal axes of the conventional cell.", "The vibrations are calculated without spin–orbit coupling, which can shift them with such heavy atoms.", "The remaining notes are on the crystal's structure and ground state.", "With spin–orbit coupling a gap in r²SCAN is usually too narrow, so it needn't be nearer the real one than the gap without."], "caution": "Some of these results are doubtful; see the notes after them.", "structure": {"cell": {"a": 6.751, "b": 7.445, "c": 7.624, "beta": 122.77}, "sites": [["Bi", "4e", 0.2151, 0.2107, 0.325], ["As", "4e", 0.2718, 0.6234, 0.1522], ["O", "4e", 0.0274, 0.7299, 0.5681], ["O", "4e", 0.2125, 0.0024, 0.8157], ["O", "4e", 0.4885, 0.2582, 0.1727]], "relaxed_in": "r²SCAN", "starting_structure": "a calculated one from the Alexandria database"}, "values": {"has_imaginary_modes": false, "highest_frequency_cm-1": 790, "optical_frequencies_at_gamma_cm-1": [18, 43, 48, 50, 66, 69, 75, 77, 85, 86, 93, 103, 106, 108, 116, 127, 144, 151, 154, 155, 159, 167, 178, 181, 182, 227, 237, 237, 245, 265, 281, 288, 288, 334, 341, 344, 350, 386, 394, 407, 407, 471, 478, 480, 493, 583, 584, 586, 606, 638, 649, 662, 707, 743, 748, 753, 759], "highest_longitudinal_frequency_at_gamma_cm-1": 790, "frequencies_at_zone_boundary_cm-1": {"q = (1/2, 1/2, 0)": [17, 17, 43, 43, 57, 57, 66, 66, 83, 83, 101, 101, 108, 108, 109, 109, 126, 126, 144, 144, 151, 151, 158, 158, 178, 178, 194, 194, 220, 220, 237, 237, 293, 293, 316, 316, 320, 320, 336, 336, 372, 372, 390, 390, 478, 478, 504, 504, 599, 599, 622, 622, 641, 641, 733, 733, 743, 743, 759, 759], "q = (0, 1/2, 0)": [27, 27, 37, 37, 41, 41, 48, 48, 77, 77, 86, 86, 95, 95, 101, 101, 109, 109, 140, 140, 154, 154, 159, 159, 172, 172, 179, 179, 231, 231, 243, 243, 279, 279, 288, 288, 336, 336, 347, 347, 392, 392, 409, 409, 472, 472, 495, 495, 586, 586, 606, 606, 644, 644, 727, 727, 735, 735, 766, 766], "q = (1/2, 1/2, 1/2)": [36, 36, 53, 53, 56, 56, 71, 71, 74, 74, 91, 91, 119, 119, 125, 125, 129, 129, 138, 138, 149, 149, 160, 160, 180, 180, 182, 182, 229, 229, 236, 236, 283, 283, 304, 304, 338, 338, 340, 340, 382, 382, 383, 383, 494, 494, 498, 498, 591, 591, 611, 611, 648, 648, 692, 692, 753, 753, 758, 758], "q = (1/2, 0, 0)": [37, 39, 39, 48, 59, 62, 64, 64, 78, 90, 94, 96, 104, 106, 109, 118, 120, 126, 129, 140, 153, 153, 158, 172, 173, 186, 187, 189, 220, 224, 235, 241, 290, 298, 319, 322, 322, 328, 328, 346, 369, 382, 383, 384, 473, 496, 497, 506, 587, 601, 616, 634, 642, 662, 715, 731, 735, 736, 766, 775], "q = (1/2, 0, 1/2)": [41, 41, 50, 50, 58, 58, 74, 74, 80, 80, 89, 89, 112, 112, 120, 120, 130, 130, 139, 139, 147, 147, 164, 164, 177, 177, 186, 186, 230, 230, 236, 236, 285, 285, 306, 306, 340, 340, 346, 346, 381, 381, 384, 384, 484, 484, 510, 510, 586, 586, 626, 626, 643, 643, 696, 696, 737, 737, 766, 766], "q = (0, 0, 1/2)": [44, 44, 49, 49, 59, 59, 67, 67, 70, 70, 95, 95, 107, 107, 114, 114, 128, 128, 138, 138, 160, 160, 162, 162, 178, 178, 193, 193, 228, 228, 244, 244, 279, 279, 307, 307, 335, 335, 337, 337, 386, 386, 400, 400, 474, 474, 484, 484, 596, 596, 633, 633, 643, 643, 695, 695, 742, 742, 772, 772], "q = (0, 1/2, 1/2)": [50, 50, 53, 53, 58, 58, 60, 60, 72, 72, 91, 91, 113, 113, 114, 114, 133, 133, 141, 141, 154, 154, 159, 159, 182, 182, 194, 194, 232, 232, 239, 239, 279, 279, 303, 303, 317, 317, 339, 339, 391, 391, 392, 392, 480, 480, 481, 481, 602, 602, 632, 632, 646, 646, 700, 700, 756, 756, 756, 756]}, "dispersion_cm-1": {"(ζ, 0, 0)": {"ζ = 0": [0, 0, 0, 18, 43, 48, 50, 66, 71, 75, 77, 85, 87, 93, 103, 106, 108, 116, 127, 148, 154, 154, 155, 159, 178, 181, 182, 226, 227, 237, 239, 245, 265, 283, 288, 288, 334, 341, 344, 350, 390, 394, 407, 407, 471, 480, 489, 493, 584, 586, 606, 638, 649, 662, 700, 724, 743, 748, 759, 774], "ζ = 1/4*": [22, 27, 40, 45, 60, 63, 65, 67, 70, 74, 78, 90, 94, 100, 104, 113, 113, 116, 131, 148, 150, 151, 164, 165, 177, 187, 189, 201, 221, 233, 234, 238, 276, 290, 299, 306, 333, 338, 339, 346, 383, 385, 392, 396, 472, 488, 492, 502, 587, 593, 612, 636, 645, 662, 708, 723, 739, 746, 763, 775], "ζ = 1/2": [37, 39, 39, 48, 59, 62, 64, 64, 78, 90, 94, 96, 104, 106, 109, 118, 120, 126, 129, 140, 153, 153, 158, 172, 173, 186, 187, 189, 220, 224, 235, 241, 290, 298, 319, 322, 322, 328, 328, 346, 369, 382, 383, 384, 473, 496, 497, 506, 587, 601, 616, 634, 642, 662, 715, 731, 735, 736, 766, 775]}, "(0, ζ, 0)": {"ζ = 0": [0, 0, 0, 18, 43, 49, 50, 66, 69, 75, 85, 86, 93, 93, 103, 106, 108, 116, 128, 144, 151, 155, 155, 159, 167, 178, 181, 186, 227, 237, 237, 247, 281, 281, 288, 288, 334, 344, 346, 350, 387, 394, 407, 412, 471, 478, 490, 493, 583, 584, 606, 607, 638, 649, 707, 725, 748, 753, 759, 764], "ζ = 1/4*": [17, 21, 25, 29, 38, 45, 48, 63, 73, 76, 85, 85, 92, 96, 101, 105, 107, 114, 133, 143, 154, 154, 155, 160, 169, 176, 179, 183, 227, 237, 240, 246, 279, 281, 287, 288, 334, 341, 346, 349, 389, 394, 407, 411, 471, 475, 492, 495, 584, 585, 606, 607, 640, 648, 713, 728, 741, 745, 764, 765], "ζ = 1/2": [27, 27, 37, 37, 41, 41, 48, 48, 77, 77, 86, 86, 95, 95, 101, 101, 109, 109, 140, 140, 154, 154, 159, 159, 172, 172, 179, 179, 231, 231, 243, 243, 279, 279, 288, 288, 336, 336, 347, 347, 392, 392, 409, 409, 472, 472, 495, 495, 586, 586, 606, 606, 644, 644, 727, 727, 735, 735, 766, 766]}, "(0, 0, ζ)": {"ζ = 0": [0, 0, 0, 18, 43, 48, 50, 66, 71, 75, 77, 85, 87, 103, 106, 108, 116, 126, 127, 149, 154, 155, 158, 159, 178, 181, 182, 198, 227, 237, 241, 245, 265, 288, 288, 331, 334, 341, 350, 359, 387, 394, 407, 407, 471, 479, 480, 493, 584, 586, 606, 638, 638, 649, 662, 711, 743, 748, 759, 788], "ζ = 1/4*": [21, 25, 42, 44, 52, 54, 63, 67, 71, 75, 81, 95, 101, 102, 107, 110, 114, 133, 133, 146, 155, 158, 158, 162, 179, 180, 188, 196, 226, 237, 241, 241, 272, 285, 289, 329, 335, 340, 344, 344, 384, 395, 397, 407, 472, 477, 481, 489, 591, 592, 617, 630, 645, 647, 674, 707, 743, 744, 762, 784], "ζ = 1/2": [44, 44, 49, 49, 59, 59, 67, 67, 70, 70, 95, 95, 107, 107, 114, 114, 128, 128, 138, 138, 160, 160, 162, 162, 178, 178, 193, 193, 228, 228, 244, 244, 279, 279, 307, 307, 335, 335, 337, 337, 386, 386, 400, 400, 474, 474, 484, 484, 596, 596, 633, 633, 643, 643, 695, 695, 742, 742, 772, 772]}}, "density_of_states": {"bin_width_cm-1": 40, "percent_of_modes": [3, 13, 11, 11, 9, 6, 2, 6, 7, 6, 1, 2, 5, 0, 3, 4, 3, 2, 5, 2]}, "mean_frequency_cm-1": 303, "mean_frequency_by_element_cm-1": {"Bi": 95, "As": 244, "O": 392}, "debye_temperature_of_the_mean_frequency_K": 581, "widest_gap_cm-1": 58, "branch_groups": [{"branches": 32, "range_cm-1": [0, 249], "kinetic_energy_percent": {"O": 37, "Bi": 36, "As": 27}}, {"branches": 12, "range_cm-1": [265, 412], "kinetic_energy_percent": {"O": 87, "As": 11}}, {"branches": 4, "range_cm-1": [470, 525], "kinetic_energy_percent": {"O": 82, "As": 16}}, {"branches": 12, "range_cm-1": [577, 790], "kinetic_energy_percent": {"O": 87, "As": 13}}], "zero_point_energy_meV_per_atom": 56.3, "vibrational_free_energy_meV_per_atom": {"50 K": 56, "100 K": 52, "200 K": 37, "298 K": 13, "600 K": -97, "1000 K": -299}, "vibrational_entropy_J_per_K_mol_atoms": {"50 K": 3.8, "100 K": 9.6, "200 K": 19.3, "298 K": 26.8, "600 K": 42.1, "1000 K": 54.4}, "isochoric_heat_capacity_J_per_K_mol_atoms": {"50 K": 5.9, "100 K": 11.1, "200 K": 17.0, "298 K": 20.1, "600 K": 23.4, "1000 K": 24.4}, "isochoric_specific_heat_at_298_K_J_per_g_K": 0.303, "mean_on_site_force_constant_N_per_m": {"Bi": 182, "As": 428, "O": 189}, "rms_displacement_along_one_axis_at_298_K_Å": null, "rms_displacement_along_one_axis_at_0_K_Å": null, "rms_displacement_by_axis_at_298_K_Å": null}, "ground_state": {"method": "r²SCAN", "program": "dft", "energy_above_hull_meV_per_atom": 52, "magnetic_order": "none"}, "notes_on_the_results": {"notes": ["No mode is imaginary at the wavevectors that were calculated. Between them the interpolation dips to 4i cm⁻¹ in a few modes, which is probably its own error.", "The zone's boundary is listed only where a wave doubles the cell. The softest mode there has 43% of its kinetic energy on O, 38% on Bi and 19% on As. O moves furthest.", "The displacements are unsettled and may be far off, and the sums at 50 to 200 K are less sure than the rest, since they rest on the longest waves, which the interpolation makes too soft.", "The dispersion's lines are in the reciprocal axes of the conventional cell, and run from Γ up to the wave that doubles the primitive cell. A point with * is interpolated, which is least sure for the lowest branches, and can make a real mode imaginary. At ζ = 0 the longitudinal modes have their shift for that direction. Here the interpolation may well make the lowest modes too soft.", "The remaining notes are on the crystal's structure and ground state.", "The crystal lies 52 meV per atom above another structure of this formula, one built by analogy with a form of SbAsO₃, in space group P2_1/c too but with its atoms arranged differently.", "Without spin–orbit coupling, a wide gap in r²SCAN of an oxide of Bi is typically within about 10% of the measured edge of absorption."]}, "run_times": {"this_property": ["r²SCAN single point (20 atoms, 4×4×4 k-mesh): 20 s on 4 vCPUs (AMD EPYC).", "r²SCAN single point, 137 runs: from 8 s (20 atoms, 4×4×4 k-mesh) to 69 s (40 atoms, 32 k-points) on 16 vCPUs, summing to 66 min.", "r²SCAN DFPT permittivity and Born charges with their ground state (20 atoms, 48 k-points, further k-points of its own for the field's response): 29 s on 16 vCPUs (AMD EPYC).", "phonopy, phonon spectrum and thermal properties from given force constants (20 atoms): 16 s on 4 vCPUs (Intel Xeon).", "phonopy, phonon density of states from given force constants (20 atoms): 5 s on 4 vCPUs (Intel Xeon).", "phonopy, phonon dispersion from given force constants (20 atoms): 2 s on 4 vCPUs (Intel Xeon).", "Together these used 18 vCPU-hours."]}}